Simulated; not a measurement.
{"material": "amorphous Al₇₄B₂₆ oxide", "family": "silicate glasses and oxynitrides", "design": {"base": "Al", "second": "B", "second_percent": 26, "third": null, "third_percent": 0, "fourth": null, "fourth_percent": 0, "nitrogen": 0}, "nominal_atomic_percent": {"Al": 29.6, "B": 10.4, "O": 60.0}, "method": "One cell of this glass, which learned potentials quenched from the melt and DFT then relaxed. One cell's values scatter about the glass's. Springs kept the hot anions from pairing. So fast a quench leaves more disorder than a real glass has, and the composition may really crystallise or unmix. VASP then calculated the cells in r²SCAN+rVV10 at one k-point, without spin. A cell counts as relaxed if no force is over 0.15 eV/Å. A learned potential proposes how the ions follow a strain or a field, and directions in which it slides are pinned. That can leave one cell's modulus a fifth too high. The moduli are Voigt's averages, an upper bound. Neighbours are counted within 1.32 times the cation's usual distance to its three nearest anions, and their means are over the cations. The mean bond length averages each kind of bond's median. The formation energy is from the elements' crystals and molecules, whose runs had their own cutoff and k-meshes, with no correction. The electrons' responses are plain r²SCAN's. The spectrum is of independent electrons on a finer mesh, with the empty bands raised by HSE06's shift. Tauc's line is fitted where α is 30,000 to 200,000 per cm, and no gap is given where it ends well below the cells' lowest transitions. The index is at 633 nm, from ε∞ in a finite field, with that spectrum's dispersion.", "check_against_measurements": {"summary": "Against measurements on dense films and bulk glasses of oxides and oxynitrides, this method's mean error, and its root-mean-square error in a change, were: density 1% low and 5% (45 cases); Young's modulus 18% low and 21% (29 cases); index 1% high and 3% (34 cases); dielectric constant κ 3% low and 37% (76 cases); Tauc gap 13% low and 23% (31 cases, and 1 with no value). Over amorphous materials of all sorts, they were 1% high and 2% for 50 bond lengths, and 1% high and 13% for 53 coordination numbers. No formation energy or thermal conductivity was compared.", "properties": {"density": {"bar": "met", "least_change_taken_as_resolved": "12%"}, "Young's modulus": {"bar": "missed, with an error in a change of 21% (23% among films), against a bar of 11% and 64% for predicting no change", "least_change_taken_as_resolved": "26%"}, "refractive index": {"bar": "missed, with an error in a change of 4.1% among films, against a bar of 3.5% and 19% for predicting no change", "least_change_taken_as_resolved": "7%"}, "dielectric constant κ": {"bar": "missed, with an error in a change of 37% (45% among films), against a bar of 15% and 90% for predicting no change", "least_change_taken_as_resolved": "45%"}, "Tauc gap": {"bar": "missed, with an error in a change of 23%, against a bar of 9% and 39% for predicting no change", "least_change_taken_as_resolved": "26%"}, "mean bond length": {"bar": "missed, with an error in a change of 2.7% among films, against a bar of 2% and 22% for predicting no change", "least_change_taken_as_resolved": "4%"}, "mean coordination number": {"bar": "missed, with an error in a change of 13% (15% among films), against a bar of 10% and 69% for predicting no change", "least_change_taken_as_resolved": "17%"}}}, "atoms_in_the_cell": {"Al": 30, "B": 10, "O": 60}, "density_g_per_cm3": 2.848, "youngs_modulus_gpa": 128.98, "mean_coordination": 4.2, "mean_bond_length_angstrom": 1.722, "formation_energy_ev_per_atom": -3.038, "bulk_modulus_gpa": 90.357, "shear_modulus_gpa": 51.098, "failures": [], "structure_from_the_learned_potential": {"cubic_cell_side_angstrom": 10.322, "positions_angstrom": {"Al": [[6.122, 5.86, 5.607], [7.925, 4.737, 3.198], [9.209, 8.394, 6.916], [6.613, 9.125, 8.122], [9.015, 5.332, 6.423], [2.662, 6.027, 10.003], [3.77, 3.766, 3.114], [7.693, 9.683, 3.178], [6.862, 7.197, 2.669], [1.461, 2.303, 2.809], [0.769, 6.815, 4.899], [3.632, 8.754, 9.131], [10.039, 5.526, 9.702], [3.583, 6.142, 5.285], [2.716, 2.308, 5.771], [6.409, 2.31, 1.794], [0.615, 8.487, 9.877], [7.407, 4.803, 0.309], [2.568, 6.718, 2.57], [1.236, 9.703, 7.41], [4.162, 4.139, 7.689], [9.332, 2.785, 1.26], [0.191, 0.071, 2.273], [9.947, 7.424, 2.018], [0.32, 0.474, 4.889], [5.772, 1.739, 7.09], [5.273, 6.508, 9.353], [5.867, 10.08, 0.762], [3.92, 10.296, 6.439], [1.105, 3.694, 7.99]], "B": [[7.727, 6.299, 8.137], [5.251, 2.771, 9.902], [3.082, 2.51, 0.495], [8.036, 0.811, 9.651], [8.039, 0.821, 7.205], [0.165, 4.822, 3.274], [5.317, 8.533, 4.762], [9.645, 3.282, 5.553], [1.44, 1.253, 9.525], [4.524, 8.033, 1.271]], "O": [[3.502, 5.498, 3.62], [10.096, 2.114, 5.172], [9.062, 5.758, 8.234], [1.943, 0.768, 6.179], [7.954, 9.793, 6.895], [4.285, 9.301, 0.359], [7.945, 3.165, 2.354], [0.844, 2.316, 8.952], [2.252, 7.753, 9.633], [5.216, 8.038, 8.532], [6.509, 8.585, 4.062], [0.309, 1.604, 1.467], [1.071, 10.299, 9.157], [4.677, 4.922, 6.118], [2.016, 5.734, 1.268], [4.52, 9.549, 5.011], [2.601, 3.518, 7.085], [2.988, 9.361, 7.615], [1.285, 5.082, 9.059], [1.015, 7.47, 3.25], [0.283, 9.049, 1.233], [9.993, 6.998, 0.256], [2.577, 2.915, 4.168], [0.838, 5.108, 4.395], [8.379, 8.134, 2.516], [5.965, 8.259, 1.496], [8.268, 1.55, 0.408], [7.152, 9.994, 9.697], [1.389, 0.619, 3.473], [7.393, 1.763, 6.486], [2.209, 6.955, 5.823], [2.533, 1.356, 0.021], [0.255, 3.63, 2.625], [9.102, 4.245, 0.161], [5.39, 2.946, 8.326], [7.16, 5.703, 1.741], [9.274, 0.026, 3.593], [9.484, 5.675, 2.8], [3.954, 5.54, 8.705], [5.037, 7.264, 5.352], [6.241, 3.56, 0.246], [9.557, 6.929, 5.828], [8.572, 1.154, 8.43], [0.091, 9.462, 6.001], [3.726, 7.988, 2.406], [0.111, 8.394, 8.173], [6.664, 0.472, 2.242], [8.703, 4.154, 4.984], [7.742, 7.702, 7.882], [5.438, 0.069, 7.564], [5.338, 3.163, 2.898], [4.342, 1.745, 6.09], [3.887, 3.292, 10.049], [6.911, 5.895, 9.282], [7.268, 5.605, 6.871], [4.368, 6.785, 0.464], [6.904, 5.902, 4.082], [2.808, 2.909, 1.772], [5.403, 1.502, 0.299], [10.129, 3.915, 6.75]]}}, "structure_relaxed_by_dft": {"cubic_cell_side_angstrom": 10.306, "positions_angstrom": {"Al": [[6.099, 5.839, 5.606], [7.904, 4.726, 3.2], [9.192, 8.374, 6.9], [6.605, 9.117, 8.108], [8.991, 5.315, 6.416], [2.656, 6.014, 9.986], [3.772, 3.776, 3.104], [7.684, 9.668, 3.184], [6.847, 7.185, 2.672], [1.481, 2.296, 2.792], [0.759, 6.81, 4.901], [3.624, 8.74, 9.127], [10.026, 5.517, 9.689], [3.565, 6.136, 5.294], [2.711, 2.311, 5.753], [6.409, 2.3, 1.803], [0.605, 8.47, 9.863], [7.401, 4.796, 0.312], [2.557, 6.711, 2.569], [1.233, 9.668, 7.401], [4.149, 4.119, 7.693], [9.337, 2.78, 1.259], [0.206, 0.068, 2.265], [9.924, 7.404, 2.019], [0.337, 0.466, 4.88], [5.776, 1.744, 7.04], [5.264, 6.501, 9.339], [5.857, 10.066, 0.769], [3.899, 10.293, 6.428], [1.093, 3.686, 7.978]], "B": [[7.712, 6.286, 8.129], [5.263, 2.764, 9.878], [3.095, 2.503, 0.475], [8.024, 0.817, 9.64], [8.034, 0.837, 7.172], [0.166, 4.808, 3.273], [5.293, 8.525, 4.761], [9.622, 3.263, 5.546], [1.425, 1.249, 9.509], [4.509, 8.031, 1.281]], "O": [[3.495, 5.503, 3.62], [10.096, 2.098, 5.176], [9.051, 5.748, 8.223], [1.959, 0.758, 6.164], [7.967, 9.783, 6.893], [4.269, 9.3, 0.365], [7.945, 3.159, 2.349], [0.827, 2.32, 8.952], [2.243, 7.738, 9.621], [5.209, 8.036, 8.529], [6.497, 8.585, 4.072], [0.337, 1.596, 1.444], [1.044, 10.282, 9.141], [4.653, 4.904, 6.116], [2.014, 5.718, 1.269], [4.469, 9.523, 4.999], [2.59, 3.498, 7.083], [2.986, 9.36, 7.622], [1.286, 5.077, 9.043], [1.006, 7.455, 3.25], [0.287, 9.027, 1.232], [9.963, 6.986, 0.257], [2.579, 2.927, 4.153], [0.83, 5.102, 4.401], [8.365, 8.12, 2.522], [5.954, 8.255, 1.503], [8.276, 1.537, 0.423], [7.139, 9.982, 9.68], [1.405, 0.615, 3.463], [7.393, 1.761, 6.418], [2.191, 6.949, 5.838], [2.548, 1.352, 10.293], [0.263, 3.613, 2.623], [9.094, 4.236, 0.162], [5.4, 2.932, 8.3], [7.146, 5.696, 1.742], [9.272, 0.024, 3.586], [9.466, 5.662, 2.793], [3.946, 5.535, 8.689], [5.022, 7.246, 5.35], [6.249, 3.547, 0.244], [9.525, 6.915, 5.811], [8.52, 1.201, 8.411], [0.1, 9.439, 5.989], [3.704, 7.991, 2.413], [0.106, 8.365, 8.159], [6.656, 0.477, 2.25], [8.679, 4.136, 4.973], [7.721, 7.69, 7.858], [5.444, 0.072, 7.519], [5.348, 3.182, 2.9], [4.338, 1.756, 6.061], [3.891, 3.297, 10.009], [6.899, 5.89, 9.278], [7.246, 5.58, 6.866], [4.355, 6.779, 0.465], [6.889, 5.898, 4.084], [2.828, 2.9, 1.758], [5.394, 1.497, 0.308], [10.103, 3.905, 6.745]]}}, "run_times": ["melt and quench on the learned potential PET-MAD-S 1.6 (with VASP's single points, to correct its pressure), 6 runs (100 atoms): 2,738 to 7,703 s each on 4 vCPUs (AMD EPYC, Intel Xeon).", "r²SCAN+rVV10 relaxation in VASP, 6 runs (100 atoms): 159 to 470 s each on 16 vCPUs (AMD EPYC, Intel Xeon).", "r²SCAN response to a field in VASP, 4 runs (100 atoms): 273 to 833 s each on 16 vCPUs (AMD EPYC, Intel Xeon).", "r²SCAN+rVV10 force constants in VASP, 4 runs (100 atoms): 369 to 530 s each on 16 vCPUs (AMD EPYC, Intel Xeon).", "r²SCAN+rVV10 elastic constants in VASP, 6 runs (100 atoms): 475 to 776 s each on 16 vCPUs (AMD EPYC, Intel Xeon).", "HSE06 levels in VASP, 4 runs (100 atoms): 90 to 142 s each on 16 vCPUs (AMD EPYC, Intel Xeon).", "r²SCAN optical spectrum in VASP, 4 runs (100 atoms): 263 to 770 s each on 16 vCPUs (AMD EPYC, Intel Xeon)."]}